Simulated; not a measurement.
{"formula": "CsHS2O7", "space_group": "P-1", "property": "phonon spectrum", "method": {"name": "harmonic phonons by finite displacements in r²SCAN", "program": "The DFT code for the forces and phonopy 4.13 for the interpolation, with our own scripts for the force constants and sums", "known_error": "In our tests of r²SCAN on insulators without moments, the highest optical frequency at Γ, without any longitudinal shift, was typically 1.3% from the measured one (91 crystals) and the entropy at 298 K 1.2% (62), with nine in ten within about 6 and 4%, but one soft polar mode was 30% too low."}, "notes": ["The force constants are from frozen waves at 8 distinct wavevectors, on a superlattice that is at least 10 Å across.", "The LO–TO splitting is from Born charges and ε∞ found by perturbation theory with r²SCAN.", "The optical frequencies at Γ are without the shift of the longitudinal modes.", "The sums over the modes are given whether or not the crystal survives to each temperature, and leave out anharmonicity and thermal expansion.", "An instability between the calculated wavevectors could be missed, as could a weak one to a uniform strain.", "The Debye temperature is that of a Debye spectrum with the same mean frequency, and can lie far from the usual one, which rests on the sound waves.", "Wavevectors q are in the reciprocal axes of the conventional cell.", "The remaining notes are on the crystal's structure and ground state.", "The gap in r²SCAN is typically 20 to 30% too narrow, by our tests."], "caution": "Some of these results are doubtful; see the notes after them.", "structure": {"cell": {"a": 5.422, "b": 7.992, "c": 8.808, "alpha": 93.66, "beta": 103.41, "gamma": 106.1}, "sites": [["Cs", "2i", 0.202, 0.3117, 0.1364], ["H", "2i", 0.1856, 0.8902, 0.3453], ["S", "2i", 0.1506, 0.3056, 0.6175], ["S", "2i", 0.482, 0.1383, 0.8208], ["O", "2i", 0.1001, 0.8534, 0.4339], ["O", "2i", 0.157, 0.4047, 0.7606], ["O", "2i", 0.1847, 0.3893, 0.4831], ["O", "2i", 0.2399, 0.0318, 0.849], ["O", "2i", 0.3524, 0.9589, 0.2282], ["O", "2i", 0.3731, 0.7085, 0.0641], ["O", "2i", 0.3903, 0.2202, 0.6521]], "relaxed_in": "r²SCAN", "starting_structure": "a calculated one from the Materials Project"}, "values": {"has_imaginary_modes": null, "highest_frequency_cm-1": 2874, "optical_frequencies_at_gamma_cm-1": [32, 44, 44, 45, 50, 58, 60, 71, 78, 83, 87, 93, 102, 102, 109, 110, 113, 158, 164, 174, 178, 297, 297, 307, 317, 330, 332, 427, 427, 484, 486, 523, 526, 533, 535, 537, 557, 571, 581, 634, 636, 682, 699, 759, 761, 865, 867, 940, 943, 1068, 1069, 1181, 1191, 1245, 1251, 1269, 1277, 1307, 1310, 1407, 1414, 2797, 2805], "highest_longitudinal_frequency_at_gamma_cm-1": 2874, "frequencies_at_zone_boundary_cm-1": {"q = (0, 0, 1/2)": [18, 23, 31, 33, 34, 42, 49, 59, 61, 65, 69, 76, 85, 85, 93, 102, 103, 109, 112, 114, 158, 164, 177, 178, 295, 299, 307, 318, 330, 332, 426, 428, 485, 486, 524, 525, 534, 536, 557, 560, 576, 578, 636, 636, 697, 704, 762, 762, 865, 867, 940, 943, 1068, 1070, 1179, 1196, 1250, 1254, 1266, 1282, 1306, 1312, 1416, 1433, 2804, 2816], "q = (1/2, 1/2, 0)": [22, 35, 45, 46, 49, 49, 53, 55, 63, 70, 70, 76, 83, 87, 96, 101, 102, 103, 124, 131, 152, 153, 199, 202, 293, 299, 311, 316, 337, 337, 428, 431, 478, 479, 531, 534, 534, 543, 546, 563, 570, 580, 630, 631, 694, 696, 772, 791, 873, 876, 959, 965, 1060, 1063, 1194, 1196, 1248, 1253, 1269, 1278, 1305, 1322, 1403, 1413, 2815, 2830], "q = (0, 1/2, 0)": [23, 27, 30, 31, 45, 46, 53, 55, 61, 62, 71, 72, 84, 84, 96, 102, 106, 108, 109, 114, 158, 164, 176, 178, 297, 297, 309, 316, 330, 332, 426, 427, 485, 486, 523, 526, 533, 536, 543, 552, 582, 586, 635, 637, 686, 697, 758, 767, 866, 868, 944, 944, 1068, 1071, 1190, 1192, 1250, 1252, 1275, 1278, 1309, 1333, 1407, 1412, 2803, 2805], "q = (0, 1/2, 1/2)": [23, 26, 34, 44, 48, 50, 52, 53, 57, 67, 68, 72, 77, 87, 100, 101, 107, 108, 112, 114, 158, 164, 177, 178, 295, 297, 308, 316, 331, 331, 426, 429, 485, 485, 524, 524, 533, 535, 538, 553, 575, 593, 636, 636, 685, 704, 756, 771, 866, 868, 942, 943, 1067, 1072, 1186, 1195, 1243, 1255, 1268, 1282, 1306, 1321, 1412, 1423, 2795, 2819], "q = (1/2, 0, 0)": [28, 34, 40, 46, 53, 53, 54, 57, 65, 70, 70, 75, 79, 91, 96, 100, 104, 104, 125, 129, 150, 154, 200, 202, 294, 298, 312, 317, 334, 340, 429, 430, 478, 479, 532, 533, 541, 543, 550, 563, 569, 571, 630, 631, 690, 698, 775, 787, 871, 873, 955, 971, 1062, 1062, 1192, 1199, 1247, 1250, 1265, 1278, 1306, 1331, 1403, 1413, 2818, 2834], "q = (1/2, 0, 1/2)": [34, 35, 42, 46, 50, 53, 54, 58, 62, 71, 72, 76, 83, 92, 97, 100, 102, 106, 126, 128, 148, 157, 197, 205, 296, 296, 311, 316, 336, 339, 429, 430, 478, 479, 532, 534, 535, 542, 551, 564, 568, 571, 629, 631, 690, 698, 776, 784, 871, 873, 955, 968, 1061, 1061, 1188, 1200, 1248, 1249, 1263, 1279, 1311, 1322, 1406, 1418, 2807, 2849], "q = (1/2, 1/2, 1/2)": [35, 38, 43, 46, 47, 50, 50, 61, 62, 66, 69, 74, 86, 90, 96, 98, 104, 104, 127, 128, 151, 154, 199, 202, 296, 297, 312, 316, 336, 338, 429, 430, 478, 479, 532, 534, 540, 542, 551, 560, 569, 569, 630, 630, 686, 703, 774, 787, 873, 874, 958, 964, 1061, 1062, 1194, 1195, 1250, 1252, 1263, 1282, 1309, 1317, 1406, 1416, 2809, 2838]}, "dispersion_cm-1": {"(ζ, 0, 0)": {"ζ = 0": [0, 0, 0, 32, 44, 45, 45, 56, 58, 60, 71, 78, 83, 87, 93, 102, 107, 109, 110, 114, 160, 164, 178, 194, 297, 298, 315, 317, 330, 338, 427, 430, 486, 486, 523, 528, 535, 537, 557, 557, 578, 581, 635, 636, 684, 699, 761, 792, 865, 878, 943, 961, 1068, 1070, 1188, 1191, 1251, 1251, 1269, 1277, 1307, 1335, 1407, 1414, 2805, 2838], "ζ = 1/4*": [14, 25, 31, 41, 44, 48, 53, 56, 58, 69, 73, 75, 84, 88, 91, 98, 102, 107, 119, 124, 156, 158, 191, 199, 295, 298, 312, 318, 332, 339, 428, 430, 481, 483, 528, 532, 537, 537, 549, 562, 574, 578, 633, 633, 687, 699, 770, 789, 867, 877, 948, 966, 1065, 1066, 1190, 1196, 1249, 1251, 1267, 1277, 1306, 1333, 1405, 1413, 2811, 2836], "ζ = 1/2": [28, 34, 40, 46, 53, 53, 54, 57, 65, 70, 70, 75, 79, 91, 96, 100, 104, 104, 125, 129, 150, 154, 200, 202, 294, 298, 312, 317, 334, 340, 429, 430, 478, 479, 532, 533, 541, 543, 550, 563, 569, 571, 630, 631, 690, 698, 775, 787, 871, 873, 955, 971, 1062, 1062, 1192, 1199, 1247, 1250, 1265, 1278, 1306, 1331, 1403, 1413, 2818, 2834]}, "(0, ζ, 0)": {"ζ = 0": [0, 0, 0, 32, 44, 45, 47, 50, 58, 60, 78, 78, 87, 87, 93, 102, 109, 109, 110, 114, 158, 164, 175, 178, 297, 297, 307, 317, 330, 332, 427, 427, 485, 486, 523, 526, 534, 535, 540, 557, 581, 586, 635, 636, 684, 699, 761, 764, 865, 868, 943, 945, 1068, 1071, 1191, 1192, 1250, 1251, 1275, 1277, 1307, 1333, 1407, 1414, 2803, 2805], "ζ = 1/4*": [13, 17, 26, 36, 40, 46, 50, 53, 57, 60, 74, 77, 84, 87, 95, 103, 105, 109, 110, 113, 158, 164, 175, 178, 297, 297, 308, 317, 330, 332, 427, 427, 485, 486, 523, 526, 533, 536, 541, 555, 582, 586, 635, 637, 685, 698, 759, 766, 865, 868, 943, 945, 1068, 1071, 1190, 1192, 1250, 1252, 1275, 1277, 1308, 1333, 1407, 1413, 2803, 2805], "ζ = 1/2": [23, 27, 30, 31, 45, 46, 53, 55, 61, 62, 71, 72, 84, 84, 96, 102, 106, 108, 109, 114, 158, 164, 176, 178, 297, 297, 309, 316, 330, 332, 426, 427, 485, 486, 523, 526, 533, 536, 543, 552, 582, 586, 635, 637, 686, 697, 758, 767, 866, 868, 944, 944, 1068, 1071, 1190, 1192, 1250, 1252, 1275, 1278, 1309, 1333, 1407, 1412, 2803, 2805]}, "(0, 0, ζ)": {"ζ = 0": [0, 0, 0, 32, 44, 45, 45, 51, 58, 60, 73, 78, 87, 91, 97, 102, 104, 109, 110, 114, 158, 164, 175, 178, 297, 297, 308, 317, 330, 332, 427, 427, 485, 486, 523, 526, 535, 536, 557, 559, 573, 581, 634, 636, 699, 701, 761, 763, 865, 867, 941, 943, 1068, 1070, 1182, 1191, 1251, 1256, 1271, 1277, 1307, 1311, 1414, 1433, 2805, 2815], "ζ = 1/4*": [12, 15, 22, 33, 40, 44, 49, 52, 59, 62, 73, 75, 85, 90, 95, 102, 104, 109, 111, 114, 158, 164, 176, 178, 296, 298, 307, 317, 330, 332, 426, 428, 485, 486, 523, 526, 535, 536, 557, 560, 574, 580, 635, 636, 698, 703, 761, 762, 865, 867, 941, 943, 1068, 1070, 1180, 1194, 1251, 1255, 1268, 1280, 1306, 1311, 1415, 1433, 2804, 2816], "ζ = 1/2": [18, 23, 31, 33, 34, 42, 49, 59, 61, 65, 69, 76, 85, 85, 93, 102, 103, 109, 112, 114, 158, 164, 177, 178, 295, 299, 307, 318, 330, 332, 426, 428, 485, 486, 524, 525, 534, 536, 557, 560, 576, 578, 636, 636, 697, 704, 762, 762, 865, 867, 940, 943, 1068, 1070, 1179, 1196, 1250, 1254, 1266, 1282, 1306, 1312, 1416, 1433, 2804, 2816]}}, "density_of_states": {"bin_width_cm-1": 200, "percent_of_modes": [36, 10, 18, 9, 6, 6, 9, 3, 0, 0, 0, 0, 0, 0, 3]}, "mean_frequency_cm-1": 587, "mean_frequency_by_element_cm-1": {"Cs": 54, "H": 1565, "S": 656, "O": 503}, "debye_temperature_of_the_mean_frequency_K": 1126, "widest_gap_cm-1": 1361, "branch_groups": [{"branches": 20, "range_cm-1": [0, 131], "kinetic_energy_percent": {"O": 55, "Cs": 30, "S": 15}}, {"branches": 2, "range_cm-1": [148, 165], "kinetic_energy_percent": {"O": 85, "S": 14}}, {"branches": 2, "range_cm-1": [174, 205], "kinetic_energy_percent": {"O": 84, "S": 15}}, {"branches": 2, "range_cm-1": [293, 299], "kinetic_energy_percent": {"O": 90}}, {"branches": 2, "range_cm-1": [307, 319], "kinetic_energy_percent": {"O": 85, "S": 15}}, {"branches": 2, "range_cm-1": [330, 340], "kinetic_energy_percent": {"O": 88, "S": 11}}, {"branches": 2, "range_cm-1": [426, 431], "kinetic_energy_percent": {"O": 98}}, {"branches": 2, "range_cm-1": [478, 486], "kinetic_energy_percent": {"O": 86}}, {"branches": 8, "range_cm-1": [523, 593], "kinetic_energy_percent": {"O": 74, "S": 25}}, {"branches": 2, "range_cm-1": [629, 637], "kinetic_energy_percent": {"O": 72, "S": 27}}, {"branches": 2, "range_cm-1": [682, 707], "kinetic_energy_percent": {"O": 72, "S": 26}}, {"branches": 2, "range_cm-1": [756, 814], "kinetic_energy_percent": {"O": 71, "S": 22}}, {"branches": 2, "range_cm-1": [865, 888], "kinetic_energy_percent": {"H": 85, "O": 13}}, {"branches": 2, "range_cm-1": [940, 971], "kinetic_energy_percent": {"O": 74, "S": 24}}, {"branches": 2, "range_cm-1": [1060, 1075], "kinetic_energy_percent": {"O": 88, "S": 12}}, {"branches": 2, "range_cm-1": [1179, 1200], "kinetic_energy_percent": {"O": 67, "S": 29}}, {"branches": 4, "range_cm-1": [1243, 1289], "kinetic_energy_percent": {"H": 40, "O": 36, "S": 25}}, {"branches": 2, "range_cm-1": [1304, 1342], "kinetic_energy_percent": {"O": 54, "S": 45}}, {"branches": 2, "range_cm-1": [1403, 1434], "kinetic_energy_percent": {"O": 47, "S": 45}}, {"branches": 2, "range_cm-1": [2795, 2874], "kinetic_energy_percent": {"H": 93}}], "zero_point_energy_meV_per_atom": 109.1, "vibrational_free_energy_meV_per_atom": {"50 K": 108, "100 K": 105, "200 K": 91, "298 K": 72, "600 K": -18, "1000 K": -185}, "vibrational_entropy_J_per_K_mol_atoms": {"50 K": 4.4, "100 K": 9.2, "200 K": 16.4, "298 K": 21.9, "600 K": 34.4, "1000 K": 45.4}, "isochoric_heat_capacity_J_per_K_mol_atoms": {"50 K": 5.6, "100 K": 8.5, "200 K": 12.3, "298 K": 15.3, "600 K": 20.3, "1000 K": 22.7}, "isochoric_specific_heat_at_298_K_J_per_g_K": 0.542, "mean_on_site_force_constant_N_per_m": {"Cs": 27, "H": 190, "S": 1256, "O": 403}, "rms_displacement_along_one_axis_at_298_K_Å": null, "rms_displacement_along_one_axis_at_0_K_Å": null, "rms_displacement_by_axis_at_298_K_Å": null}, "ground_state": {"method": "r²SCAN", "program": "dft", "energy_above_hull_meV_per_atom": 0, "magnetic_order": "none"}, "notes_on_the_results": {"notes": ["No mode is imaginary at the wavevectors that were calculated. Between them the interpolation dips to 14i cm⁻¹ in a few modes, which is probably its own error. Calculated directly at q = (1/5, −1/5, 0), where it gave 12i, the lowest mode is 14 cm⁻¹.", "The zone's boundary is listed only where a wave doubles the cell. The softest mode there has 55% of its kinetic energy on Cs, 28% on O and 16% on S.", "The displacements are unsettled and may be far off, and the sums at 50 to 200 K are less sure than the rest, since they rest on the longest waves, which the interpolation makes too soft.", "A mode at Γ or on the zone's boundary is too soft, beside the calculation's noise, to be sure of its frequency or that it's real.", "The dispersion's lines are in the reciprocal axes of the conventional cell, and run from Γ up to the wave that doubles the primitive cell. A point with * is interpolated, which is least sure for the lowest branches, and can make a real mode imaginary. At ζ = 0 the longitudinal modes have their shift for that direction. Here the interpolation may well make the lowest modes too soft."]}, "run_times": {"this_property": ["r²SCAN single point, 67 runs (22 atoms, 32 k-points): 16 to 23 s each on 4 vCPUs (AMD EPYC), summing to 22 min.", "r²SCAN single point, 265 runs: from 8 s (44 atoms, 16 k-points) to 69 s (110 atoms, 9 k-points) on 16 vCPUs, summing to 72 min.", "r²SCAN DFPT permittivity and Born charges with their ground state (22 atoms, 32 k-points, further k-points of its own for the field's response): 25 s on 16 vCPUs (AMD EPYC).", "phonopy, phonon spectrum and thermal properties from given force constants (22 atoms): 10 s on 4 vCPUs (AMD EPYC).", "phonopy, phonon density of states from given force constants (22 atoms): 3 s on 4 vCPUs (AMD EPYC).", "phonopy, phonon dispersion from given force constants (22 atoms): 1 s on 4 vCPUs (AMD EPYC).", "Together these used 21 vCPU-hours."]}}